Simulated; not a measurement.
{"formula": "AlPO4", "space_group": "C2", "property": "band gap", "method": {"name": "HSE06, without phonons or spin–orbit coupling, but for the values that name the coupling", "program": "dft"}, "notes": ["Coordinates of k are in the reciprocal axes of the conventional cell.", "The remaining notes are on the crystal's structure and ground state.", "A real form can lie above another if it is made at high pressure or temperature. DFT can also misrank two forms, as r²SCAN puts rutile above anatase, and hcp Co above bcc."], "caution": "The crystal's structure or ground state is in some doubt; see the notes after the results.", "structure": {"cell": {"a": 16.667, "b": 5.137, "c": 13.603, "beta": 91.35}, "sites": [["Al", "4c", 0.0494, 0, 0.2315], ["Al", "4c", 0.1483, 0.3942, 0.537], ["Al", "4c", 0.1679, 0.512, 0.9148], ["P", "4c", 0.054, 0.5002, 0.731], ["P", "4c", 0.146, 1.0114, 0.0391], ["P", "4c", 0.1649, 0.8946, 0.4129], ["O", "4c", 0.014, 0.3169, 0.2419], ["O", "4c", 0.0262, 0.7815, 0.7413], ["O", "4c", 0.0809, 0.9497, 0.1121], ["O", "4c", 0.0772, 0.4512, 0.6249], ["O", "4c", 0.1401, 0.6189, 0.4414], ["O", "4c", 0.1322, 0.0848, 0.4888], ["O", "4c", 0.1337, 0.2877, 1.0001], ["O", "4c", 0.1272, 0.4536, 0.7986], ["O", "4c", 0.1313, 0.9569, 0.3109], ["O", "4c", 0.1399, 0.8215, 0.9528], ["O", "4c", 0.2283, 0.987, 0.0908], ["O", "4c", 0.2438, 0.4171, 0.5902]], "relaxed_in": "r²SCAN", "starting_structure": "a measured one from the Crystallography Open Database"}, "values": {"band_gap_eV": 7.43, "gap_type": "indirect", "valence_top_at": "zone-boundary point k = (1, 0, 0)", "conduction_bottom_at": "Γ", "least_direct_gap_eV": 7.47, "least_direct_gap_at": "Γ", "band_gap_with_spin_orbit_eV": 7.43}, "measured": ["Measured on AlPO4 (phase not stated): optical gap 8.1 eV."], "ground_state": {"method": "r²SCAN", "program": "dft", "energy_above_hull_meV_per_atom": 14, "band_gap_eV": 6.34, "magnetic_order": "none"}, "notes_on_the_results": {"notes": ["Spin–orbit coupling doesn't change the gap in r²SCAN on this structure, and so is taken not to change HSE06's.", "The remaining notes are on the crystal's structure and ground state.", "The crystal's relaxation moved far from the starting structure.", "The crystal lies 14 meV per atom above another structure of this formula, a measured one (COD 9010367) in space group P3_121."], "on_the_method": {"known_error": "In our tests on 19 crystals other than halides to which it gave over 6 eV, HSE06 missed the measured gap, mostly an edge of absorption, by 0.65 eV on average, and was usually too narrow."}}, "run_times": {"this_property": ["HSE06 single point with band energies (36 atoms, 15 k-points, bands at 5 k-points): 39 s on 16 vCPUs (AMD EPYC).", "r²SCAN+SOC single point with band energies (36 atoms, 24 k-points, with a search for the band edges over many further k-points): 2.0 min on 16 vCPUs (AMD EPYC).", "Together these used 42 vCPU-minutes.", "Of these, the runs added for a study of the band edges with spin–orbit coupling (methods run: r²SCAN+SOC) used 32 vCPU-minutes.", "A calculation may also rest on runs that weren't added for it."]}}